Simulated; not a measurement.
{"material": "amorphous Zr₆₇Nb₁₈P₁₅", "family": "amorphous metals", "design": {"base": "Zr", "second": "P", "second_percent": 15, "third": "Nb", "third_percent": 18, "fourth": null, "fourth_percent": 0}, "nominal_atomic_percent": {"Nb": 18.0, "P": 15.0, "Zr": 67.0}, "method": "One cell of this glass, which learned potentials quenched from the melt and DFT then relaxed. One cell's values scatter about the glass's. So fast a quench leaves more disorder than a real glass has, and the composition may really crystallise or unmix. VASP then calculated the cells in r²SCAN at one k-point, without spin. A cell counts as relaxed if no force is over 0.15 eV/Å. For the moduli, our DFT code relaxed the atoms of this cell further, to a tolerance of 0.01 eV/Å, in r²SCAN at one k-point, at VASP's volume and with spin treated as in VASP. Atoms moved by up to 0.43 Å, so the moduli are of a slightly different structure from the other values'. Our DFT code then relaxed the atoms again under each of six strains, at ±1%. A cell gives no moduli if an atom then moves by over 0.15 Å. One k-point is coarse for a metal, so a finer mesh could move the moduli either way. The moduli are Voigt's averages, an upper bound. Neighbours are counted within the mean of their solid-angle shells (but within 0.4 Å of the sum of their covalent radii for a pair of B or P with B, Si, P or Ge), and their means are over the atoms. The mean bond length averages each kind of bond's median. The formation energy is from the elements' crystals and molecules, whose runs had their own cutoff and k-meshes, with no correction.", "check_against_measurements": {"summary": "Against measurements on amorphous metals, this method's mean error, and its root-mean-square error in a change, were: density 3% high and 9% (31 cases); Young's modulus 9% low and 17% (58 cases, and 2 with no value). Over amorphous materials of all sorts, they were 1% high and 2% for 50 bond lengths, and 1% high and 13% for 53 coordination numbers. No formation energy or thermal conductivity was compared. Magnetisations were compared almost only for alloys rich in Fe, Co and Ni. The spins start parallel, so a dilute alloy can keep a moment here and really be no ferromagnet, as Co₄₅Y₅₅ did, with 0.12 T. Moduli for which DFT relaxed the atoms under strain, as here, weren't compared with measurements. In those that were, a learned potential proposed how the atoms shift, which relaxes them less fully, and so gives stiffer values. So this record's method is probably further below measured moduli, on average, than that comparison shows.", "properties": {"density": {"bar": "missed, with an error in a change of 9%, against a bar of 5.5% and 80% for predicting no change", "least_change_taken_as_resolved": "10%"}, "Young's modulus": {"bar": "unchecked", "least_change_taken_as_resolved": "22%"}}}, "atoms_in_the_cell": {"Nb": 17, "P": 15, "Zr": 65}, "density_g_per_cm3": 6.6, "youngs_modulus_gpa": 76.957, "mean_coordination": 12.041, "mean_bond_length_angstrom": 3.087, "formation_energy_ev_per_atom": -0.373, "bulk_modulus_gpa": 112.189, "shear_modulus_gpa": 27.769, "failures": [], "structure_from_the_learned_potential": {"cubic_cell_side_angstrom": 12.618, "positions_angstrom": {"Nb": [[3.337, 10.734, 8.765], [10.542, 4.64, 7.941], [5.9, 10.213, 7.793], [3.706, 12.309, 11.924], [7.374, 8.138, 9.049], [4.04, 11.614, 5.805], [6.982, 3.454, 5.884], [4.471, 9.692, 3.99], [5.754, 4.716, 1.352], [1.106, 7.354, 0.224], [3.287, 0.739, 7.587], [9.73, 8.561, 11.031], [3.107, 6.756, 6.102], [1.935, 9.685, 1.596], [6.027, 12.378, 0.463], [9.227, 2.4, 7.171], [12.453, 4.089, 12.101]], "P": [[2.709, 5.389, 8.274], [4.001, 4.326, 12.174], [8.265, 7.63, 4.407], [8.411, 0.927, 9.041], [5.279, 2.332, 7.513], [2.675, 3.074, 3.746], [9.514, 4.244, 5.415], [3.676, 9.18, 6.696], [6.292, 2.996, 3.417], [11.352, 1.384, 3.532], [0.856, 1.493, 7.439], [10.682, 10.806, 7.653], [0.838, 7.39, 5.204], [12.256, 1.628, 11.091], [6.418, 10.716, 5.362]], "Zr": [[10.946, 6.221, 0.253], [0.287, 5.828, 7.26], [7.73, 2.192, 1.453], [5.639, 9.965, 10.811], [0.584, 3.412, 9.213], [1.781, 9.833, 4.739], [3.178, 12.085, 2.59], [8.147, 6.06, 6.908], [4.563, 1.792, 5.03], [8.28, 0.595, 11.598], [11.775, 9.295, 5.859], [10.923, 4.187, 2.866], [5.882, 7.853, 5.759], [4.294, 2.204, 1.796], [7.33, 9.853, 3.105], [8.257, 10.241, 0.112], [7.187, 3.242, 9.077], [7.143, 7.513, 12.276], [11.687, 9.475, 0.415], [10.848, 1.923, 0.817], [1.419, 8.432, 7.95], [12.481, 11.552, 2.891], [11.831, 2.913, 5.838], [5.88, 5.542, 10.602], [0.835, 2.206, 2.155], [10.191, 9.595, 3.511], [4.304, 7.774, 8.922], [3.87, 3.191, 9.561], [10.342, 8.015, 8.243], [12.142, 10.129, 9.78], [2.368, 9.449, 11.19], [0.986, 4.976, 4.251], [6.311, 0.054, 3.503], [4.545, 4.904, 4.17], [2.881, 7.338, 3.053], [2.532, 3.499, 6.483], [10.018, 2.961, 10.507], [8.979, 5.877, 10.09], [5.674, 0.283, 9.569], [4.862, 9.87, 1.068], [11.135, 0.693, 8.625], [8.585, 9.57, 6.291], [2.195, 5.693, 10.801], [10.773, 11.996, 11.639], [2.191, 4.832, 1.457], [1.478, 0.89, 4.879], [8.639, 10.89, 9.292], [5.856, 2.476, 11.786], [12.084, 6.763, 10.249], [0.946, 12.191, 0.129], [9.404, 12.239, 2.141], [10.447, 12.248, 5.395], [12.46, 7.7, 2.762], [8.35, 4.632, 0.115], [7.948, 5.08, 3.486], [9.234, 7.534, 1.892], [7.062, 0.345, 6.752], [6.043, 7.316, 2.577], [0.701, 11.502, 7.116], [10.699, 6.544, 5.023], [1.514, 0.184, 9.831], [5.264, 5.127, 7.479], [2.12, 2.409, 11.954], [8.838, 2.006, 4.206], [4.054, 7.137, 0.002]]}}, "structure_relaxed_by_dft": {"cubic_cell_side_angstrom": 12.612, "positions_angstrom": {"Nb": [[3.406, 10.714, 8.754], [10.541, 4.595, 7.978], [5.905, 10.074, 7.783], [3.729, 12.244, 11.848], [7.368, 8.026, 8.917], [4.044, 11.624, 5.868], [6.965, 3.42, 5.888], [4.513, 9.603, 4.098], [5.776, 4.73, 1.347], [1.29, 7.443, 0.371], [3.207, 0.784, 7.622], [9.703, 8.588, 11.084], [3.061, 6.707, 6.143], [2.017, 9.803, 1.687], [6.068, 12.377, 0.397], [9.165, 2.38, 7.158], [12.296, 4.233, 11.733]], "P": [[2.696, 5.285, 8.291], [3.977, 4.254, 12.202], [8.24, 7.586, 4.37], [8.343, 0.925, 9.049], [5.221, 2.321, 7.552], [2.672, 3.099, 3.757], [9.518, 4.247, 5.404], [3.733, 9.111, 6.681], [6.285, 2.97, 3.386], [11.331, 1.341, 3.52], [0.819, 1.494, 7.315], [10.572, 10.809, 7.582], [0.81, 7.411, 5.234], [12.203, 1.606, 10.995], [6.484, 10.789, 5.384]], "Zr": [[11.241, 6.217, 0.457], [0.28, 5.898, 7.352], [7.811, 2.233, 1.431], [5.709, 9.949, 10.761], [0.574, 3.344, 9.144], [1.837, 9.873, 4.779], [3.359, 12.018, 2.642], [8.181, 5.962, 6.948], [4.538, 1.783, 5.044], [8.287, 0.471, 11.591], [11.739, 9.35, 5.762], [10.865, 4.151, 2.894], [5.898, 7.69, 5.738], [4.231, 2.224, 1.749], [7.321, 9.849, 3.119], [8.321, 10.163, 0.214], [7.165, 3.309, 9.033], [7.047, 7.508, 12.209], [11.77, 9.453, 0.383], [10.943, 2.001, 0.741], [1.366, 8.559, 7.882], [12.435, 11.47, 2.933], [11.792, 2.926, 5.804], [5.905, 5.493, 10.604], [0.803, 2.291, 2.192], [10.106, 9.595, 3.451], [4.245, 7.72, 8.964], [3.84, 3.136, 9.625], [10.322, 7.95, 8.232], [12.077, 10.184, 9.697], [2.312, 9.574, 11.203], [0.961, 5.03, 4.248], [6.378, 0.094, 3.525], [4.551, 4.907, 4.2], [2.944, 7.348, 3.071], [2.477, 3.482, 6.45], [9.88, 2.839, 10.465], [9.238, 5.936, 10.266], [5.59, 0.285, 9.602], [4.905, 9.842, 1.038], [11.08, 0.697, 8.586], [8.554, 9.452, 6.319], [2.154, 5.629, 10.83], [10.814, 11.946, 11.683], [2.025, 4.85, 1.398], [1.494, 0.85, 4.793], [8.562, 10.86, 9.27], [5.978, 2.537, 11.779], [12.239, 7.144, 10.328], [0.999, 12.361, 0.266], [9.407, 12.3, 2.048], [10.318, 12.183, 5.291], [12.48, 7.86, 2.828], [8.42, 4.654, 0.122], [7.932, 5.077, 3.503], [9.232, 7.466, 1.799], [6.945, 0.377, 6.815], [6.112, 7.322, 2.505], [0.641, 11.522, 7.055], [10.682, 6.563, 5.013], [1.449, 0.071, 9.839], [5.22, 5.104, 7.473], [2.006, 2.405, 11.931], [8.857, 2.029, 4.206], [4.061, 7.059, 0.004]]}}, "run_times": ["tight r²SCAN relaxation in our DFT code, 6 runs (97 to 103 atoms): 35 to 94 s each on 16 vCPUs (AMD EPYC, Intel Xeon).", "r²SCAN relaxations in our DFT code at a strain of each sign, 27 runs (97 to 103 atoms): 53 to 207 s each on 16 vCPUs (AMD EPYC, Intel Xeon)."]}